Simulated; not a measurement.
{"formula": "CaMnO2", "space_group": "P2_1/m", "property": "electric field gradients and quadrupole couplings", "method": {"name": "r²SCAN+U (U = 1.7 eV on Mn)", "program": "dft", "known_error": "In our tests on 74 crystals, none a known magnet or with a U, 83 quadrupole couplings lay typically 10% from the measured ones, but small ones can be far off, and in four salts with nearly degenerate d orbitals Fe's Mössbauer splittings were mostly 1.6 to 3 times too large."}, "notes": ["The gradients are for atoms at rest. Vzz is the tensor's principal value of largest size. A coupling is the size of eQVzz/h, for the isotope's tabulated quadrupole moment Q (Stone, IAEA, INDC(NDS)-0833, 2021). A site's number counts its element's sites in the structure's order.", "The gradients are those of the magnetic state, whose order, uneven filling of the orbitals or slight distortion can give a site a gradient or an asymmetry that the structure's symmetry forbids. Where it makes a site's atoms differ, the largest is given. An NQR line leaves out the hyperfine field of that order, which would split it.", "The remaining notes are on the crystal's structure and ground state.", "In our tests on oxides of divalent Mn or Ni, the gap in r²SCAN with a U was mostly too narrow, by up to 1.8 eV.", "r²SCAN+U can choose the wrong magnetic order, or give one to a crystal that really has none."], "caution": "Some of these results are doubtful; see the notes after them.", "structure": {"cell": {"a": 7.972, "b": 3.284, "c": 8.003, "beta": 109.94}, "sites": [["Ca", "2e", 0.0648, 0.25, 0.1868], ["Ca", "2e", 0.8017, 0.25, 0.4297], ["Mn", "2e", 0.3197, 0.25, 0.9443], ["Mn", "2e", 0.5633, 0.25, 0.6886], ["O", "2e", 0.0678, 0.25, 0.6932], ["O", "2e", 0.3255, 0.25, 0.4388], ["O", "2e", 0.5536, 0.25, 0.1794], ["O", "2e", 0.8005, 0.25, 0.936]], "relaxed_in": "r²SCAN+U (U = 1.7 eV on Mn)", "starting_structure": "a calculated one from the Materials Project"}, "values": {"sites": {"Ca1": {"Vzz_1e21_V_per_m2": -1.2, "asymmetry": 0.96, "isotope": "43Ca", "quadrupole_coupling_size_MHz": 1.19, "highest_NQR_line_MHz": 0.229}, "Ca2": {"Vzz_1e21_V_per_m2": -0.53, "asymmetry": 0.2, "isotope": "43Ca", "quadrupole_coupling_size_MHz": 0.523, "highest_NQR_line_MHz": 0.112}, "Mn1": {"Vzz_1e21_V_per_m2": -2.24, "asymmetry": 0.37, "Vzz_axis": "towards a neighbouring O", "isotope": "55Mn", "quadrupole_coupling_size_MHz": 17.9, "highest_NQR_line_MHz": 5.24}, "Mn2": {"Vzz_1e21_V_per_m2": -2.04, "asymmetry": 0.61, "Vzz_axis": "at 15° to its shortest bond (to O)", "isotope": "55Mn", "quadrupole_coupling_size_MHz": 16.2, "highest_NQR_line_MHz": 4.59}, "O1": {"Vzz_1e21_V_per_m2": 2.91, "asymmetry": 0.16, "isotope": "17O", "quadrupole_coupling_size_MHz": 1.8, "highest_NQR_line_MHz": 0.538}, "O2": {"Vzz_1e21_V_per_m2": -0.69, "asymmetry": 0.55, "isotope": "17O", "quadrupole_coupling_size_MHz": 0.425, "highest_NQR_line_MHz": 0.121}, "O3": {"Vzz_1e21_V_per_m2": -2.51, "asymmetry": 0.37, "isotope": "17O", "quadrupole_coupling_size_MHz": 1.55, "highest_NQR_line_MHz": 0.454}, "O4": {"Vzz_1e21_V_per_m2": -0.36, "asymmetry": 0.54, "isotope": "17O", "quadrupole_coupling_size_MHz": 0.223, "highest_NQR_line_MHz": 0.064}}}, "ground_state": {"method": "r²SCAN+U", "program": "dft", "energy_above_hull_meV_per_atom": 23, "magnetic_order": "antiferromagnetic"}, "notes_on_the_results": {"notes": ["By Löwdin's projections, Mn1's d orbitals hold 5.25 electrons, and dxy + dx²−y² − (dxz + dyz)/2 − dz² is −0.01, with z along the axis of Vzz; Mn2's d orbitals hold 5.24 electrons, and dxy + dx²−y² − (dxz + dyz)/2 − dz² is −0.01, with z along the axis of Vzz. These counts move charge from anions to cations, so they compare only between sites with like neighbours, and to about 0.03 electron. A positive imbalance makes Vzz more positive, but uneven p orbitals, which aren't counted, often outweigh it.", "Where the asymmetry is near 1, Vzz's sign and axis say little.", "The remaining notes are on the crystal's structure and ground state.", "In its magnetic order, a distortion shifts atoms by up to 0.03 Å, which is averaged out in the structure that is given."]}, "run_times": {"this_property": ["r²SCAN+U single point with electric field gradients (32 atoms, 90 k-points, spin-polarised): 43 s on 16 vCPUs (AMD EPYC).", "r²SCAN+U single point (32 atoms, 90 k-points, spin-polarised): 70 s on 16 vCPUs (AMD EPYC).", "Together these used 30 vCPU-minutes."]}}